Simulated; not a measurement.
{"formula": "Ag3AmF7", "space_group": "Cm", "property": "effective masses", "method": {"name": "r²SCAN without spin–orbit coupling or phonons, as the bare bands' conductivity masses, averaged over each edge's carriers at 300 K", "program": "The DFT code and BoltzTraP2 26.3.1"}, "notes": ["A carrier's mass is the harmonic mean over directions.", "The distance to the next band is the least at one k-point, among the states within 0.1 eV of the edge.", "A density-of-states mass is that of one band with both spins which would hold as many carriers.", "The moments are held in their order, which a real crystal may have lost at 300 K. Another order, even of nearly the same energy, can halve or double a heavy mass.", "Values are capped at 50 mₑ. A heavier mass is only rough, and the interpolation's noise can make it far too light.", "In reality an actinide's 5f bands are much changed by spin–orbit coupling and by correlation, which are left out, so the figures for any edge that is made of them are only a rough guide.", "Coordinates of k are in the reciprocal axes of the conventional cell.", "The remaining notes are on the crystal's structure and ground state.", "Nearly all the compounds of Am from which the hull is built are copies of like elements' compounds, so a missing competing phase is likelier than usual.", "A partly filled 5f shell has several states in r²SCAN, and a calculation can end in one that is up to 0.1 eV per atom above the lowest, with another gap and another ranking of the magnetic orders. In our tests against measurement, r²SCAN bound trivalent americium too weakly, by about 0.8 eV for each Am atom, and tetravalent by 0.4. So it can make americium divalent where it really isn't.", "The ground state's moments on americium are the spins alone, without the orbital moments that spin–orbit coupling brings. In trivalent americium, the usual kind, the orbital moment cancels the spin, so americium may really have no moment.", "r²SCAN puts the filled 5f levels of americium too high and the empty ones too low, so the real gap may be much wider than r²SCAN's, as it was by 1.5 to 2 eV in our tests of three dioxides.", "r²SCAN can choose the wrong magnetic order, or give one to a crystal that really has none."], "caution": "Some of these results are doubtful; see the notes after them.", "structure": {"cell": {"a": 8.243, "b": 7.765, "c": 6.885, "beta": 126.35}, "sites": [["Ag", "2a", 0, 0, 0], ["Ag", "4b", 0.0199, 0.2346, 0.515], ["Am", "2a", 0.5269, 0, 0.9907], ["F", "2a", 0.2171, 0, 0.8924], ["F", "2a", 0.6322, 0, 0.746], ["F", "2a", 0.8758, 0, 0.238], ["F", "4b", 0.1145, 0.2958, 0.2509], ["F", "4b", 0.3946, 0.2237, 0.7513]], "relaxed_in": "r²SCAN", "starting_structure": "a guess, made by putting other elements into another crystal's structure, with its cell estimated from like compounds, by learned potentials and a fit to DFT's volumes"}, "values": {"electron_mass_mₑ": "over 50", "electron_masses_by_direction_mₑ": {"at 5° from [101]": 36, "along b": "over 50", "at 8° from [10−1]": "over 50"}, "electron_density_of_states_mass_mₑ": 18, "effective_density_of_conduction_states_at_300_K_per_cm3": 1.9e+21, "conduction_bottom_at": "near k = (0, 0.53, 0)", "distance_to_the_next_conduction_band_of_its_spin_eV": 0.19, "distance_to_the_conduction_bottom_of_the_other_spin_eV": 1.91, "hole_mass_mₑ": 8.0, "hole_masses_by_direction_mₑ": {"along b": 5.7, "at 16° from c": 6.8, "at 16° from the normal to the bc plane": 19}, "hole_density_of_states_mass_mₑ": 6.4, "effective_density_of_valence_states_at_300_K_per_cm3": 4.1e+20, "valence_top_at": "near k = (0, 0.53, 0)", "distance_to_the_next_valence_band_of_its_spin_eV": 0.04, "distance_to_the_valence_top_of_the_other_spin_eV": 0.1}, "ground_state": {"method": "r²SCAN", "program": "dft", "energy_above_hull_meV_per_atom": 20, "magnetic_order": "ferromagnetic", "kind_of_order_is_decided_in_this_method": false}, "notes_on_the_results": {"notes": ["Electrons, whose edge lies at a point near k = (0, 0.53, 0): 35.5 mₑ at 5° from [101], 51 along b and 150 at 8° from [10−1], with a harmonic mean of 55. Their density-of-states mass, that of one band with both spins which would hold as many carriers as all their valleys do, is 17.8 mₑ. At the edge's own wavevector, the next band of its spin lies 0.27 eV higher. Among the states within 0.1 eV of the edge, that vertical distance falls to about 0.19 eV. The other spin's edge lies about 1.91 eV higher.", "The gap of these bands, 0.32 eV, is well under HSE06's, 1.65, so their edges may be other states than the real ones, or have other shapes.", "The remaining notes are on the crystal's structure and ground state.", "The magnetic order is undecided, since the lowest states are too close to rank with confidence."], "on_the_method": {"known_error": "We have no test on magnets or on bands as narrow as its electrons' and holes', whose masses depend strongly on the functional, and whose real carriers often hop as small polarons."}}, "run_times": {"this_property": ["r²SCAN single point with band energies, 6 runs (11 atoms, 240 k-points, spin-polarised): from 67 s (bands at 2 k-points) to 3.0 min (bands at 290 k-points) on 16 vCPUs (Intel Xeon), summing to 13 min.", "BoltzTraP2, band interpolation and Boltzmann transport (11 atoms, 10 bands, 377 irreducible k-points): 11 s on 4 vCPUs (AMD EPYC).", "Together these used 3.4 vCPU-hours."]}}